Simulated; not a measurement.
{"formula": "BaTiSe3", "space_group": "P6_3/mmc", "property": "orbital make-up of the electronic states", "method": {"name": "r²SCAN+rVV10, with Löwdin's projections of the states", "program": "our DFT code", "known_error": "In our tests on 61 crystals, our DFT code and VASP agreed within 0.05 eV on a centre and 1 point on a share nine times in ten, but another choice of orbitals often changes a share by 10 to 60% of itself, and typically moves a centre by 0.1 eV, or by 0.3 for an early metal's d and 0.7 for a metal's p."}, "notes": ["Our DFT code projects the states on free atoms' orbitals, made orthogonal by Löwdin's method, and our own script averages over energy, so counts and shares are approximate.", "A shell's centre is the mean energy of the middle 80% of its filled states, over all its element's atoms, and its marks are the means around their 10% and 90% points. Its count includes its share of the bonds, so a formally empty shell has one too.", "Energies are from the Fermi level, and states are counted down to −17 eV. A shell may have gaps between its marks, so its centre is a mean and needn't be a level. Weight in a distant band can pull a mark far out, and the centre too.", "Densities of states are of both spins, and are converged to about 5%, except beside narrow peaks and in dips. Those at the Fermi level are averaged over about 0.1 eV, so beside a steep edge they take in its tail.", "The rest of the states lies in shells that aren't named, such as most elements' outer s, or in no orbital, as between the atoms. Most metals' empty p shells aren't projected on, so their neighbours' counts and shares take in part of that weight.", "The empty d shell of Ba is projected on for the shares, and not for the counts.", "The d shell of Ba is wide enough to take in part of the neighbours' states, so its weight at the Fermi level can be too high.", "These states are calculated without spin–orbit coupling, which would split Ba 5p and Se 4p."], "structure": {"cell": {"a": 7.027, "c": 6.007}, "sites": [["Ba", "2c", "1/3", "2/3", 0.25], ["Ti", "2a", 0, 0, 0], ["Se", "6h", 0.8306, 0.6612, 0.25]], "relaxed_in": "r²SCAN+rVV10", "starting_structure": "a calculated one from the Materials Project"}, "values": {"filled_shells": {"Ba 5p": {"electrons_per_atom": 6.0, "centre_eV": -13.28, "lower_mark_eV": -13.8, "upper_mark_eV": -12.5}, "Ti 3d": {"electrons_per_atom": 2.7, "centre_eV": -2.81, "lower_mark_eV": null, "upper_mark_eV": -1.2}, "Se 4p": {"electrons_per_atom": 4.8, "centre_eV": -2.56, "lower_mark_eV": -4.3, "upper_mark_eV": -0.6}}, "states_at_the_fermi_level_per_eV_per_atom": 0.22, "mean_states_per_eV_per_atom_in_ranges_from_the_fermi_level": {"−1.5 to 0 eV": 0.56, "−0.3 to 0 eV": 0.35, "0 to 0.3 eV": 0.17, "0 to 1.5 eV": 0.57}, "shares_at_the_fermi_level_percent": {"Se 4p": 67, "Ti 3d": 28, "Ba 5d": 2, "the rest": 3}, "states_at_the_fermi_level_per_eV_per_atom_of_its_element": {"Ba 5d": 0.026, "Ti 3d": 0.32, "Se 4p": 0.25}}, "ground_state": {"method": "r²SCAN+rVV10", "program": "our DFT code", "energy_above_hull_meV_per_atom": 5, "magnetic_order": "none"}, "notes_on_the_results": {"notes": ["Part of Ti 3d lies far down, among the s bands, which pull its lower mark down to −6.9 eV, so that isn't given as a value.", "Within 1.5 eV of the Fermi level the density of states, per eV and atom and averaged over about 0.1 eV, is highest (2.28) at +1.25 eV. It stays above half of that from +1.12 to +1.43 eV. Within 1.5 eV of the Fermi level it is lowest (0.14) at +0.45 eV."]}, "run_times": {"this_property": ["Our DFT code, r²SCAN+rVV10 single point with density of states, 2 runs (10 atoms, 6×6×6 k-mesh, 11×11×11 k-mesh for the density of states): 11 to 27 s each on 16 vCPUs (AMD EPYC).", "Of these, the runs added for the analysis of the shells (methods run: r²SCAN+rVV10) used 2.9 vCPU-minutes.", "Of these, the runs added for the analysis of the Fermi level (methods run: r²SCAN+rVV10) used 7.2 vCPU-minutes.", "A calculation may also rest on runs that weren't added for it."]}}